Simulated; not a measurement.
{"formula": "V6Cr5Si", "space_group": "Immm", "property": "relaxed structure and formation energy", "method": {"name": "r²SCAN", "program": "dft", "known_error": "On magnetic metals in our tests, it missed measured formation enthalpies by 0.08 eV per atom and volumes by 2% on average. Its competing phases and elements may have used any of our builds. Put on one zero, their energies agreed within 0.13 meV per atom in nine of ten, but about one magnetic run in fifty ended in another state."}, "notes": ["A learned potential took the relaxation's first steps, and DFT finished it. No distortion of lower symmetry was looked for, except any that an order of spins or orbitals brings, so the crystal may be unstable against one.", "The hull is built from a list of measured and predicted phases of these elements, in the same method. Most of those were relaxed by a learned potential and then loosely by DFT, which in a few left the potential's cell as it was.", "In our tests the cohesive energies of 22 transition metals missed by 0.4 eV per atom on average, and a compound carries its elements' errors in proportion.", "The states at the Fermi level are averaged over about 0.1 eV.", "A label such as V1 counts that element's sites, in the structure's order.", "The formation energy is relative to bcc V, antiferromagnetic bcc Cr and diamond Si.", "Our list of phases has no other structure of this formula, so none was compared.", "r²SCAN puts the magnetic metals Cr, Fe and Co too low in energy beside many of their compounds, so one that has been made can seem unstable, most of all where that element is among its competing phases. In our tests, the formation energies of CoSb, Co₂P, Zr₂Co, HfCo₂, FeGe, FeSi and Cr₃Si lay about 0.1 to 0.2 eV per atom above measured ones, but those of Pt's alloys with Cr or Fe (CrPt₃, FePt, FePt₃ and Fe₃Pt) lay about as far below.", "r²SCAN can give a metal moments that are too large, or that the real one lacks, and can choose the wrong order."], "structure": {"cell": {"a": 4.128, "b": 5.88, "c": 12.443}, "sites": [["V", "4g", 0, 0.24, 0], ["V", "8l", 0, 0.2534, 0.3314], ["Cr", "2b", 0, 0.5, 0.5], ["Cr", "4i", 0, 0, 0.1688], ["Cr", "4j", 0.5, 0, 0.3407], ["Si", "2c", 0.5, 0.5, 0]], "relaxed_in": "r²SCAN", "before_relaxation": {"source": "a calculated one from the Alexandria database", "space_group": "Immm", "cell": {"a": 4.112, "b": 5.859, "c": 12.407}, "sites": [["V", "4g", 0, 0.2397, 0], ["V", "8l", 0, 0.2535, 0.3309], ["Cr", "2b", 0, 0.5, 0.5], ["Cr", "4i", 0, 0, 0.1691], ["Cr", "4j", 0.5, 0, 0.3404], ["Si", "2c", 0.5, 0.5, 0]]}}, "values": {"formation_energy_eV_per_atom": -0.105, "energy_above_hull_meV_per_atom": 71, "cohesive_energy_eV_per_atom": 4.28, "band_gap_eV": 0.0, "states_at_fermi_level_per_eV_per_atom": 0.73, "unenhanced_sommerfeld_coefficient_mJ_per_K2_per_mol_of_atoms": 1.72, "density_g_per_cm3": 6.53, "volume_Å3_per_atom": 12.59, "magnetic_order": "ferrimagnetic", "kind_of_order_is_decided_in_this_method": true, "net_moment_μB_per_formula_unit": 0.91, "dimensions_of_bonding": 3, "is_polar": false, "nearest_neighbours_Å": {"V–Cr": 2.5, "V–Si": 2.57}, "neighbours": {"V1": "6 Cr (4 at 2.50 and 2 at 2.53 Å), 2 Si at 2.57 Å and 6 V (1 at 2.82, 4 at 2.94 and 1 at 3.06 Å)", "V2": "7 Cr at 2.51 to 2.59 Å, 1 Si at 2.57 Å and 6 V at 2.89 to 2.98 Å", "Cr1": "8 V (4 at 2.50 and 4 at 2.55 Å), 2 Si at 2.94 Å and 4 Cr at 2.95 Å", "Cr2": "8 V (2 at 2.51, 4 at 2.52 and 2 at 2.53 Å) and 6 Cr (2 at 2.94, 2 at 2.95 and 2 at 2.97 Å)", "Cr3": "8 V (2 at 2.50, 4 at 2.55 and 2 at 2.59 Å), 2 Si at 2.86 Å and 4 Cr (2 at 2.94 and 2 at 2.97 Å)", "Si": "8 V at 2.57 Å and 6 Cr (4 at 2.86 and 2 at 2.94 Å)"}, "lowest_mixture_of_other_formulas": [{"formula": "V13Si3", "space_group": "Fm-3", "share_of_atoms": 0.444, "formation_energy_eV_per_atom": -0.395, "structure_is_from": "our own calculations"}, {"formula": "Cr", "share_of_atoms": 0.417}, {"formula": "V", "share_of_atoms": 0.139}], "energy_above_that_mixture_meV_per_atom": 71}, "run_times": {"relaxation_and_ground_state": ["The learned potential PET-OMat, first guess at the structure, which DFT may not use (12 atoms): 12 s on 4 vCPUs (AMD EPYC).", "r²SCAN single point, 5 runs (12 atoms, spin-polarised): from 58 s to 87 s (both of those: 64 k-points) on 4 vCPUs (AMD EPYC), summing to 6.5 min.", "r²SCAN relaxation, 5 runs (12 atoms): from 10 s (243 k-points, 5 steps) to 20 s (240 k-points, spin-polarised, 8 steps) on 16 vCPUs (AMD EPYC), summing to 74 s.", "r²SCAN single point, 42 runs (12 atoms): from 12 s (240 k-points, light settings) to 48 s (240 k-points, spin-polarised, light settings) on 4 vCPUs (AMD EPYC), summing to 22 min.", "r²SCAN single point, 45 runs (spin-polarised): from 11 s (12 atoms, 240 k-points, light settings) to 46 s (24 atoms, 120 k-points, light settings) on 16 vCPUs, summing to 14 min.", "r²SCAN single point with band energies (12 atoms, 560 k-points, bands at 249 k-points, spin-polarised): 19 s on 16 vCPUs (AMD EPYC).", "Together these used 6.0 vCPU-hours."]}}